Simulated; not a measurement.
{"formula": "Li6Cr2O7", "space_group": "P-1", "property": "Bader charges", "method": {"name": "r²SCAN+U (U = 1 eV on Cr), with Bader's analysis of the density", "program": "our DFT code", "known_error": "In our tests on over 100 crystals, our DFT code's and VASP's mean charges of an element differed by 0.01 e in the median, and by about 0.3 e at most, in perchlorates, where our DFT code's match a calculation with all the electrons."}, "notes": ["Sites are numbered by element in the order of the structure's list, and are given only where an element's atoms differ by 0.05 e or more.", "A Bader charge is not an oxidation state: in a salt it's usually smaller, and in an alloy it also counts how the atoms share the space.", "Our own script averages the atoms' charges, and gives any maximum of the density on a bond between two like atoms of a non-metal or metalloid to those atoms.", "The remaining notes are on the crystal's structure and ground state.", "In our tests on oxides, the gap in r²SCAN with a U missed measured ones by 0.5 eV on average, and was about as often too wide as too narrow.", "r²SCAN+U can choose the wrong magnetic order, or give one to a crystal that really has none."], "structure": {"cell": {"a": 5.002, "b": 4.917, "c": 5.667, "alpha": 73.35, "beta": 89.04, "gamma": 79.32}, "sites": [["Li", "2i", 0.1321, 0.2685, 0.1591], ["Li", "2i", 0.1439, 0.295, 0.6948], ["Li", "2i", 0.4242, 0.7458, 0.5635], ["Cr", "2i", 0.3547, 0.7468, 0.0772], ["O", "1a", 0, 0, 0], ["O", "2i", 0.2393, 0.5312, 0.3558], ["O", "2i", 0.2802, 0.529, 0.873], ["O", "2i", 0.5049, 1.0069, 0.7713]], "relaxed_in": "r²SCAN+U (U = 1 eV on Cr)", "starting_structure": "a calculated one from the Open Quantum Materials Database"}, "values": {"mean_charges_e": {"Li": 0.89, "Cr": 2.05, "O": -1.35}, "charges_of_unlike_sites_e": {"O1": -1.39, "O2": -1.33, "O3": -1.33, "O4": -1.38}, "mean_basin_volumes_Å3": {"Li": 3.0, "Cr": 6.8, "O": 14.2}}, "ground_state": {"method": "r²SCAN+U", "program": "our DFT code", "energy_above_hull_meV_per_atom": 25, "magnetic_order": "antiferromagnetic"}, "run_times": {"this_property": ["Our DFT code, r²SCAN+U single point with Bader charges (30 atoms, 168 k-points, spin-polarised): 1.7 min on 16 vCPUs (Intel Xeon)."]}}